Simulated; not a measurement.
{"formula": "Y2CoIrB2N2", "space_group": "P-4m2", "property": "orbital make-up of the electronic states", "method": {"name": "r²SCAN, with Löwdin's projections of the states", "program": "our DFT code", "known_error": "In our tests on 61 crystals, our DFT code and VASP agreed within 0.05 eV on a centre and 1 point on a share nine times in ten, but another choice of orbitals often changes a share by 10 to 60% of itself, and typically moves a centre by 0.1 eV, or by 0.3 for an early metal's d and 0.7 for a metal's p."}, "notes": ["Our DFT code projects the states on free atoms' orbitals, made orthogonal by Löwdin's method, and our own script averages over energy, so counts and shares are approximate.", "A shell's centre is the mean energy of the middle 80% of its filled states, over all its element's atoms, and its marks are the means around their 10% and 90% points. Its count includes its share of the bonds, so a formally empty shell has one too.", "What a shell has below the lowest energy that is counted, as in the 2s bands of N, O and F, is left out, so its count can be short.", "Energies are from the Fermi level, and states are counted down to −12 eV. A shell may have gaps between its marks, so its centre is a mean and needn't be a level. Weight in a distant band can pull a mark far out, and the centre too.", "Densities of states are of both spins, and are converged to about 5%, except beside narrow peaks and in dips. Those at the Fermi level are averaged over about 0.1 eV, so beside a steep edge they take in its tail.", "The rest of the states lies in shells that aren't named, such as most elements' outer s, or in no orbital, as between the atoms. Most metals' empty p shells aren't projected on, so their neighbours' counts and shares take in part of that weight.", "The d shell of Y is wide enough to take in part of the neighbours' states, so its weight in the filled states and at the Fermi level can be too high.", "These states are calculated without spin–orbit coupling, which would split Ir 5d."], "caution": "The crystal's structure or ground state is in some doubt; see the notes after the results.", "structure": {"cell": {"a": 3.566, "c": 7.551}, "sites": [["Y", "2g", 0, 0.5, 0.3367], ["Co", "1a", 0, 0, 0], ["Ir", "1b", 0.5, 0.5, 0], ["B", "2g", 0, 0.5, 0.8441], ["N", "2g", 0, 0.5, 0.6445]], "relaxed_in": "r²SCAN", "starting_structure": "a calculated one from the Open Quantum Materials Database"}, "values": {"filled_shells": {"Y 4d": {"electrons_per_atom": 1.6, "centre_eV": -3.95, "lower_mark_eV": -7.3, "upper_mark_eV": -1.1}, "Co 3d": {"electrons_per_atom": 7.9, "centre_eV": -1.7, "lower_mark_eV": -4.4, "upper_mark_eV": -0.5}, "Ir 5d": {"electrons_per_atom": 7.8, "centre_eV": -3.92, "lower_mark_eV": -6.8, "upper_mark_eV": -1.2}, "B 2p": {"electrons_per_atom": 2.3, "centre_eV": -4.8, "lower_mark_eV": -7.3, "upper_mark_eV": -1.2}, "N 2p": {"electrons_per_atom": 4.1, "centre_eV": -4.48, "lower_mark_eV": -6.9, "upper_mark_eV": -2.0}}, "states_at_the_fermi_level_per_eV_per_atom": 0.19, "mean_states_per_eV_per_atom_in_ranges_from_the_fermi_level": {"−1.5 to 0 eV": 0.56, "−0.3 to 0 eV": 0.26, "0 to 0.3 eV": 0.17, "0 to 1.5 eV": 0.27}, "shares_at_the_fermi_level_percent": {"Co 3d": 48, "Y 4d": 21, "Ir 5d": 17, "B 2p": 7, "N 2p": 4, "the rest": 3}, "states_at_the_fermi_level_per_eV_per_atom_of_its_element": {"Y 4d": 0.16, "Co 3d": 0.72, "Ir 5d": 0.26, "B 2p": 0.05, "N 2p": 0.027}}, "ground_state": {"method": "r²SCAN", "program": "our DFT code", "energy_above_hull_meV_per_atom": 0, "magnetic_order": "ferromagnetic", "kind_of_order_is_decided_in_this_method": false}, "notes_on_the_results": {"notes": ["Within 1.5 eV of the Fermi level the density of states, per eV and atom and averaged over about 0.1 eV, is highest (0.83) at −1.40 eV. It stays above half of that from −2.28 to −0.28 eV, which reaches beyond those 1.5 eV. Within 1.5 eV of the Fermi level it is lowest (0.16) at +0.15 eV.", "The remaining notes are on the crystal's structure and ground state.", "The magnetic order is undecided, since the lowest states are too close to rank with confidence. DFT often gives a metal weak moments that the real one lacks, so this one's may not be real."]}, "run_times": {"this_property": ["Our DFT code, r²SCAN single point with density of states, 3 runs (8 atoms, 2,916-point k-mesh for the density of states, spin-polarised): from 51 s (500 k-points) to 65 s (1,575 k-points) on 16 vCPUs (AMD EPYC), summing to 2.8 min."]}}